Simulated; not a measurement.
{"formula": "CdBiSb", "space_group": "P3m1", "property": "Mössbauer parameters", "of": {"nucleus": "121Sb"}, "method": {"name": "r²SCAN+rVV10", "program": "dft", "known_error": "In our tests its isomer shifts missed 16 measured ones by 0.5 mm/s on average, and its quadrupole couplings missed 83 measured ones of various elements, three of them Sb's, by 10% in the median."}, "notes": ["The parameters are for atoms at rest. Velocities are for the γ ray of 37.13 keV. The coupling is eQVzz, for the ground level's tabulated quadrupole moment Q of −543 mb (Stone, IAEA, INDC(NDS)-0833, 2021).", "The isomer shift is against InSb, from the density at the nucleus by a straight line that is fitted to the measured shifts of 16 sites. In our tests that line put InSb itself at +0.47 mm/s, and not at zero. How well it ranks similar crystals hasn't been tested.", "Spin–orbit coupling is left out, which can move the gradients at and beside Bi and Sb. In our tests it moved some heavy elements' by next to nothing, and Bi's in Bi₂Se₃ by over half."], "structure": {"cell": {"a": 4.304, "c": 5.445}, "sites": [["Cd", "1a", 0, 0, 0], ["Bi", "1b", "1/3", "2/3", 0.3543], ["Sb", "1c", "2/3", "1/3", 0.6916]], "relaxed_in": "r²SCAN+rVV10", "starting_structure": "a calculated one from the Alexandria database"}, "values": {"sites": {"Sb": {"isomer_shift_mm_per_s": -1.71, "quadrupole_coupling_mm_per_s": -1.79, "Vzz_1e21_V_per_m2": 4.07, "asymmetry": 0, "Vzz_axis": "along c"}}}, "ground_state": {"method": "r²SCAN+rVV10", "program": "dft", "energy_above_hull_meV_per_atom": 123, "magnetic_order": "none"}, "notes_on_the_results": {"notes": ["By Löwdin's projections, Sb's valence shell holds 1.83 s and 3.66 p electrons, of which the p orbital along the axis of Vzz holds 1.20 electrons, and the two across it 1.23 each on average. These counts move charge from anions to cations, so they compare only between sites with like neighbours, and to about 0.03 electron. In our tests an imbalance of under 0.2 electron followed the gradient poorly. In a few test crystals an s electron was worth about −19 mm/s of shift, and a p electron +1."]}, "run_times": {"this_property": ["r²SCAN+rVV10 single point with electric field gradients, 2 runs (3 atoms): 12 s (5,445 k-points) and 24 s (12,348 k-points) on 16 vCPUs (AMD EPYC).", "r²SCAN+rVV10 single point (3 atoms, 2,916 k-points): 35 s on 4 vCPUs (AMD EPYC).", "Together these used 12 vCPU-minutes."]}}